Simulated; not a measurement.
{"formula": "SrPdPtBi2", "space_group": "P2_1/m", "property": "band gap", "method": {"name": "HSE06, without phonons or spin–orbit coupling, but for the values that name the coupling", "program": "dft", "known_error": "In our tests HSE06 closed several narrow gaps, of up to 0.3 eV, and an optical one of 0.75 eV. A zero can also be false where the real crystal has a lower symmetry."}, "structure": {"cell": {"a": 4.883, "b": 4.779, "c": 10.798, "beta": 91.53}, "sites": [["Sr", "2e", 0.2331, 0.25, 0.2381], ["Pd", "2e", 0.811, 0.25, 0.0006], ["Pt", "2e", 0.2479, 0.25, 0.6285], ["Bi", "2e", 0.2941, 0.25, 0.8786], ["Bi", "2e", 0.7457, 0.25, 0.5027]], "relaxed_in": "r²SCAN+rVV10", "starting_structure": "a calculated one from the Open Quantum Materials Database"}, "values": {"band_gap_eV": 0.0, "band_gap_with_spin_orbit_eV": 0.0}, "ground_state": {"method": "r²SCAN+rVV10", "program": "dft", "energy_above_hull_meV_per_atom": 8, "band_gap_eV": 0.0, "band_gap_with_spin_orbit_eV": 0.0, "magnetic_order": "none"}, "notes_on_the_results": {"notes": ["When HSE06 is made self-consistent with spin–orbit coupling, there is still no gap."]}, "run_times": {"this_property": ["HSE06 single point with band energies (10 atoms, 64 k-points, bands at 6 k-points): 36 s on 16 vCPUs (AMD EPYC).", "r²SCAN+SOC single point with band energies (10 atoms, 100 k-points, with a search for the band edges over many further k-points): 19 s on 16 vCPUs (AMD EPYC).", "HSE06+SOC single point with band energies (10 atoms, 64 k-points, bands at 3 k-points): 6.6 min on 32 vCPUs (Intel Xeon).", "r²SCAN single point (10 atoms, 40 k-points): 13 s on 4 vCPUs (AMD EPYC).", "r²SCAN single point (10 atoms, 360 k-points): 12 s on 16 vCPUs (AMD EPYC).", "r²SCAN single point with band energies (10 atoms, 168 k-points, bands at 232 k-points): 18 s on 16 vCPUs (AMD EPYC).", "Together these used 3.9 vCPU-hours."]}}